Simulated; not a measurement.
{"formula": "C4H8N2O2", "space_group": "Pbca", "property": "band gap", "method": {"name": "HSE06, without phonons or spin–orbit coupling, but for the values that name the coupling", "program": "dft", "known_error": "In our tests on crystals of molecules or rare-gas atoms, HSE06's gap was 2 to 4.6 eV narrower than our G₀W₀'s and 3.8 narrower than one measured band gap, though 0.3 above one edge of absorption."}, "values": {"band_gap_eV": 6.04, "gap_type": "direct", "valence_top_at": "Γ", "conduction_bottom_at": "Γ", "least_direct_gap_eV": 6.04, "band_gap_with_spin_orbit_eV": 6.04}, "structure": {"cell": {"a": 6.482, "b": 9.266, "c": 8.658}, "sites": [["C", "8c", 0.0074, 0.1931, 0.2385], ["C", "8c", 0.101, 0.018, 0.0417], ["H", "8c", 0.0245, 0.7072, 0.1375], ["H", "8c", 0.0482, 0.5228, 0.7786], ["H", "8c", 0.1799, 0.1063, 0.9826], ["H", "8c", 0.203, 0.5758, 0.5421], ["O", "8c", 0.0039, 0.7054, 0.8548], ["N", "8c", 0.0622, 0.0595, 0.2003]], "relaxed_in": "r²SCAN+rVV10", "starting_structure": "a measured one from the Crystallography Open Database"}, "ground_state": {"method": "r²SCAN+rVV10", "program": "dft", "energy_above_hull_meV_per_atom": 139, "band_gap_eV": 4.93, "magnetic_order": "none"}, "notes_on_the_results": {"notes": ["Spin–orbit coupling doesn't change the gap in r²SCAN on this structure, and so is taken not to change HSE06's.", "The remaining notes are on the crystal's structure and ground state.", "Another structure of this formula, a measured one (COD 2011375) in space group Pnma, made of separate C₄H₈O₂N₂ molecules whose atoms are bonded differently, lies 57 meV per atom below the crystal."]}, "run_times": {"this_property": ["HSE06 single point with band energies (64 atoms, 12 k-points, bands at 6 k-points): 23 s on 16 vCPUs (AMD EPYC).", "r²SCAN single point, 2 runs (64 atoms): 7 s (24 k-points) and 10 s (72 k-points) on 16 vCPUs (AMD EPYC).", "r²SCAN single point with band energies, 2 runs (64 atoms, 24 k-points): 6 s (bands at 4 k-points) and 15 s (bands at 57 k-points) on 16 vCPUs (AMD EPYC).", "r²SCAN+SOC single point with band energies (64 atoms, 24 k-points, with a search for the band edges over many further k-points): 19 s on 16 vCPUs (AMD EPYC).", "Together these used 21 vCPU-minutes.", "Of these, the runs added for a study of the band edges with spin–orbit coupling (methods run: r²SCAN, r²SCAN+SOC) used 15 vCPU-minutes.", "A calculation may also rest on runs that weren't added for it."]}}